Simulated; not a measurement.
{"formula": "CsIrO4", "space_group": "I4_1/a", "property": "Bader charges", "method": {"name": "r²SCAN, with Bader's analysis of the density", "program": "our DFT code", "known_error": "In our tests on over 100 crystals, our DFT code's and VASP's mean charges of an element differed by 0.01 e in the median, and by about 0.3 e at most, in perchlorates, where our DFT code's match a calculation with all the electrons."}, "notes": ["A Bader charge is not an oxidation state: in a salt it's usually smaller, and in an alloy it also counts how the atoms share the space.", "Our own script averages the atoms' charges, and gives any maximum of the density on a bond between two like atoms of a non-metal or metalloid to those atoms.", "The values leave out spin–orbit coupling.", "The remaining notes are on the crystal's structure and ground state.", "The magnetic orders were compared without spin–orbit coupling, which is strong on Ir, and can change which is lowest.", "r²SCAN can choose the wrong magnetic order, or give one to a crystal that really has none."], "caution": "The crystal's structure or ground state is in some doubt; see the notes after the results.", "structure": {"origin_choice": 2, "cell": {"a": 6.095, "c": 13.894}, "sites": [["Cs", "4a", 0, 0.25, 0.125], ["Ir", "4b", 0, 0.25, 0.625], ["O", "16f", 0.1018, 0.0355, 0.6973]], "relaxed_in": "r²SCAN", "starting_structure": "a calculated one, made by putting other elements into a structure from the Materials Project or the Crystallography Open Database and relaxing it with the learned potential PET-OMat"}, "values": {"mean_charges_e": {"Cs": 0.93, "Ir": 2.27, "O": -0.8}, "mean_basin_volumes_Å3": {"Cs": 36.1, "Ir": 14.5, "O": 19.1}}, "ground_state": {"method": "r²SCAN", "program": "our DFT code", "energy_above_hull_meV_per_atom": 94, "magnetic_order": "antiferromagnetic"}, "notes_on_the_results": {"notes": ["The remaining notes are on the crystal's structure and ground state.", "Another structure of this formula, one from Alexandria in space group C2/c, lies 75 meV per atom below the crystal.", "Without a U, the gap in r²SCAN of a compound with moments on an open d shell can be several times too narrow."]}, "run_times": {"this_property": ["Our DFT code, r²SCAN single point with Bader charges (24 atoms, 108 k-points, spin-polarised): 72 s on 16 vCPUs (Intel Xeon)."]}}